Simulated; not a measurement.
{"formula": "Zr4Ti", "space_group": "Ibam", "property": "electric field gradients and quadrupole couplings", "method": {"name": "r²SCAN", "program": "dft", "known_error": "In our tests on 74 crystals, 83 quadrupole couplings of various elements lay typically 10% from the measured ones, and within 25% four times in five, though small ones can be far off."}, "notes": ["The gradients are for atoms at rest. Vzz is the tensor's principal value of largest size. A coupling is the size of eQVzz/h, for the isotope's tabulated quadrupole moment Q (Stone, IAEA, INDC(NDS)-0833, 2021). A site's number counts its element's sites in the structure's order."], "caution": "Some of these results are doubtful; see the notes after them.", "structure": {"cell": {"a": 5.671, "b": 13.746, "c": 5.682}, "sites": [["Zr", "8j", 0.118, 0.4049, 0], ["Zr", "8j", 0.1306, 0.1848, 0], ["Ti", "4a", 0, 0, 0.25]], "relaxed_in": "r²SCAN", "starting_structure": "a calculated one from the Alexandria database"}, "values": {"sites": {"Zr1": {"Vzz_1e21_V_per_m2": 8.48, "asymmetry": 0.77, "isotope": "91Zr", "quadrupole_coupling_size_MHz": 36.1, "highest_NQR_line_MHz": 9.91}, "Zr2": {"Vzz_1e21_V_per_m2": 8.92, "asymmetry": 0.09, "isotope": "91Zr", "quadrupole_coupling_size_MHz": 38.0, "highest_NQR_line_MHz": 11.4}, "Ti": {"Vzz_1e21_V_per_m2": 4.15, "asymmetry": 0.27, "Vzz_axis": "along a", "isotope": "49Ti", "quadrupole_coupling_size_MHz": 24.8, "highest_NQR_line_MHz": 5.27}}}, "ground_state": {"method": "r²SCAN", "program": "dft", "energy_above_hull_meV_per_atom": 78, "magnetic_order": "none"}, "notes_on_the_results": {"notes": ["At Zr1 and Zr2, a coarser mesh of k-points may change the gradient by up to a quarter, or by 0.04 × 10²¹ V/m² where it is small."]}, "run_times": {"this_property": ["r²SCAN single point with electric field gradients, 2 runs (10 atoms): 14 s (864 k-points) and 25 s (2,000 k-points) on 16 vCPUs (AMD EPYC)."]}}